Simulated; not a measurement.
{"formula": "La6As2PTe3", "space_group": "C2/m", "property": "optical response and colour of a metal", "method": {"name": "r²SCAN+rVV10", "program": "dft", "known_error": "In our tests on 21 metals, its reflectance near 633 nm missed the measured one by 4 percentage points in the median, but by 19 to 28 in copper, TiN and AuAl₂, and in an earlier test by 38 in VN."}, "notes": ["The spectrum is that of independent particles, without local fields or spin–orbit coupling. The free electrons' damping isn't calculated, but taken as 0.1 eV. The transitions between bands are smeared by 0.1 eV, and their lifetimes, which would smooth peaks and dips, are left out.", "A reflectance is a flat surface's at normal incidence, and the colour is that of its mirror reflection in daylight. They and ε are means over polarisations. The film is free-standing and has that mean ε, and the sunlight is AM1.5G. The sphere is far smaller than the wavelength, and a value for a range is a mean over photon energy.", "r²SCAN+rVV10 misplaces the f levels of La, so the transitions from or to them are unreliable.", "The lowest plasmon is taken as the first energy at which ε₁ rises through zero with an ε₂ under 2, or under 5 if that zero is sharp. The strongest peak of energy loss can lie far higher."], "values": {"unscreened_plasma_energy_of_free_electrons_eV": 3.09, "least_unscreened_plasma_energy_over_polarisations_eV": 2.64, "polarisation_of_plasmon_and_onset": "in the direction in which the crystal conducts best", "lowest_plasmon_eV": 1.41, "interband_onset_eV": null, "width_of_clear_window_above_plasmon_eV": 0.43, "reflectance_percent": {"450 nm": 28, "550 nm": 28, "633 nm": 21, "650 nm": 19}, "permittivity_at_633_nm": {"ε1": 6.9, "ε2": 1.5}, "interband_ε2": {"0.5 eV": 12, "0.75 eV": 11, "1 eV": 5.5, "1.25 eV": 2.3, "1.5 eV": 1.3, "2 eV": 1.6, "3 eV": 5.8, "5 eV": 8.6}, "colour_CIELAB": {"L*": 59, "a*": -7, "b*": -3, "C*": 7}, "sunlight_absorbed_by_an_opaque_piece_percent": 64, "daylight_through_a_10_nm_film_percent": 62, "width_of_hyperbolic_range_eV": 0.0, "absorption_of_a_small_sphere_in_water_um2_per_um3": {"400 to 700 nm": 7.6, "700 to 1350 nm": 17}, "mean_interband_ε2_from_800_to_2500_nm": 5.7}, "structure": {"cell": {"a": 19.548, "b": 4.407, "c": 8.992, "beta": 105.02}, "sites": [["La", "4i", 0.1574, 0, 0.0943], ["La", "4i", 0.1722, 0, 0.5686], ["La", "4i", 0.4953, 0, 0.7716], ["As", "4i", 0.3336, 0, 0.667], ["P", "2a", 0, 0, 0], ["Te", "2c", 0, 0, 0.5], ["Te", "4i", 0.332, 0, 0.1667]], "relaxed_in": "r²SCAN+rVV10", "starting_structure": "a calculated one from the Alexandria database"}, "ground_state": {"method": "r²SCAN+rVV10", "program": "dft", "energy_above_hull_meV_per_atom": 0, "magnetic_order": "none"}, "notes_on_the_results": {"notes": ["The free electrons' plasma energy is 3.09 eV (3.5 along b, 3.1 at 40° from a and 2.6 at 25° from c). The plasmon is given for light polarised in the direction in which the crystal conducts best. With the transitions between bands, the lowest plasmon lies at 1.41 eV, where that polarisation's ε₁ rises through zero and ε₂, with the free electrons' part, is 1.3.", "Up to 8 eV, the mean ε₂ of the transitions between bands has a local peak of 10 at 4.0 eV. For light polarised in the direction in which the crystal conducts best, the ε₂ of the transitions between bands is already over 1 at 0.3 eV, the lowest energy that is looked at, so no onset is given. But it falls under 1 higher up. Counting only energies below 5 eV, it stays there longest from 1.34 eV, and that stretch ends at 1.84 eV. It stays under 1 from the plasmon up to 1.84 eV, which is a clear window of 0.43 eV.", "Between 0.5 and 5 eV, a small sphere of it in water absorbs with its most prominent peak at 1.24 eV, where its cross-section for each volume is 53 μm² per μm³ and ε is −3.2 + 1.9i for the polarisation that absorbs most. The sphere's plasmon needs ε₁ near −3.5 and a small ε₂.", "From 5.88 eV to 6.12 eV, ε₁ is negative for one polarisation and positive for another, and that is the widest of several such stretches. But to count as hyperbolic it has to be larger in size than ε₂ in both, and no such range is 0.05 eV wide. Within that stretch it comes nearest at 5.96 eV, where ε is −0.29 + 8.5i at 37° from a and 0.60 + 8.9i along b."]}, "run_times": {"this_property": ["r²SCAN+rVV10 single point with independent-particle optics (12 atoms, 160 k-points, 80-point k-mesh for the optics, 249 bands, k·p interpolation between the k-points): 97 s on 16 vCPUs (AMD EPYC)."]}}